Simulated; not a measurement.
{"formula": "BaIrInSn", "space_group": "R3m", "property": "band gap", "method": {"name": "HSE06, without phonons or spin–orbit coupling", "program": "dft", "known_error": "In our tests HSE06 closed several narrow gaps, of up to 0.3 eV, and an optical one of 0.75 eV. A zero can also be false where the real crystal has a lower symmetry."}, "structure": {"cell": {"a": 4.606, "c": 18.535}, "sites": [["Ba", "3a", 0, 0, 0], ["Ir", "3a", 0, 0, 0.1793], ["In", "3a", 0, 0, 0.7954], ["Sn", "3a", 0, 0, 0.5439]], "relaxed_in": "r²SCAN", "starting_structure": "a calculated one from the Alexandria database"}, "values": {"band_gap_eV": 0.0, "band_gap_with_spin_orbit_eV": null}, "ground_state": {"method": "r²SCAN", "program": "dft", "energy_above_hull_meV_per_atom": 90, "band_gap_eV": 0.0, "band_gap_with_spin_orbit_eV": 0.0, "magnetic_order": "none"}, "notes_on_the_results": {"notes": ["HSE06 with spin–orbit coupling wasn't run, since so plain a metal would have no gap with it either."]}, "run_times": {"this_property": ["HSE06 single point with band energies (4 atoms, 196 k-points, bands at 5 k-points): 35 s on 16 vCPUs (Intel Xeon)."]}}